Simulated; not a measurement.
{"formula": "AgUBr6", "space_group": "C2", "property": "refractive index and optical absorption", "method": {"name": "r²SCAN+rVV10 by independent particles, moved to HSE06's gap, without excitons, local fields, phonons or spin–orbit coupling", "program": "dft", "known_error": "We have no test on magnets, and in our tests on 54 other crystals with direct gaps over 1.2 eV, it missed the refractive index measured below the gap by 3% on average."}, "notes": ["In a magnet one shift for all transitions is crude, and those within an ion's own shell, which colour many such crystals, are missing. With uranium, spin–orbit coupling could lower the edge by anything from almost nothing to about 1.2 eV, and no value from this spectrum is corrected for that. If p, d or f levels of uranium form a band edge, spin–orbit coupling mixes them, which can brighten a weak or forbidden transition, though not one that parity forbids. r²SCAN+rVV10 misplaces the f levels of uranium, so the transitions from or to them are unreliable.", "Spin–orbit coupling, which is left out, splits a partly filled f shell, and may change the gap and this spectrum markedly.", "The onsets share the error of HSE06's gap. We have no test on such magnets, and in our tests on four magnetic dioxides of actinides HSE06 missed the measured gap by 0.3 eV on average.", "The remaining notes are on the crystal's structure and ground state.", "A partly filled 5f shell has several states in r²SCAN, and a calculation can end in one that is up to 0.1 eV per atom above the lowest, with another gap and another ranking of the magnetic orders.", "The ground state's moments on uranium are the spins alone, without the orbital moments that spin–orbit coupling brings. The real moments on uranium, and their order, may be quite different, or they may vanish.", "r²SCAN puts the filled 5f levels of uranium too high and the empty ones too low, so the real gap may be much wider than r²SCAN's, as it was by 1.5 to 2 eV in our tests of three dioxides.", "With spin–orbit coupling a gap in r²SCAN+rVV10 is usually too narrow, so it needn't be nearer the real one than the gap without.", "r²SCAN+rVV10 can choose the wrong magnetic order, or give one to a crystal that really has none."], "caution": "The crystal's structure or ground state is in some doubt; see the notes after the results.", "values": {"refractive_index_at_long_wavelengths": 2.18, "electronic_permittivity": 4.77, "refractive_index_at_589_nm": 2.5, "refractive_index_at_589_nm_by_polarisation": {"along a": 2.37, "along b": 2.52, "perpendicular to the ab plane": 2.6}, "birefringence_at_long_wavelengths": 0.084, "birefringence_at_589_nm": 0.232, "abbe_number": null, "onset_of_direct_absorption_at_1_per_μm_eV": 2.33, "onset_above_band_gap_eV": 0.02, "onset_of_direct_absorption_at_10_per_μm_eV": 2.38, "direct_absorption_at_589_nm_per_μm": 0, "efficiency_of_an_ideal_solar_cell_0.5_μm_thick_by_direct_absorption_percent": 15.7}, "structure": {"cell": {"a": 6.801, "b": 11.667, "c": 6.686, "beta": 108.61}, "sites": [["Ag", "2a", 0, 0, 0], ["U", "2b", 0, 0.1505, 0.5], ["Br", "4c", 0.234, 0.3106, 0.753], ["Br", "4c", 0.2426, 0.9849, 0.7433], ["Br", "4c", 0.2377, 0.6562, 0.7292]], "relaxed_in": "r²SCAN+rVV10", "starting_structure": "a calculated one, made by putting other elements into a structure from the Materials Project or the Crystallography Open Database and relaxing it with the learned potential PET-OMat"}, "ground_state": {"method": "r²SCAN+rVV10", "program": "dft", "energy_above_hull_meV_per_atom": 0, "magnetic_order": "antiferromagnetic", "kind_of_order_is_decided_in_this_method": false}, "notes_on_the_results": {"notes": ["Every transition is moved up by 0.91 eV, which makes the least direct gap 2.33 eV, as in HSE06. The band gap in HSE06 is 2.31 eV, and without phonons nothing is absorbed between the two.", "The transition across r²SCAN+rVV10's least direct gap is weak: its Kane energy 2|p|²/m is 0.05 eV, as a mean over polarisations. No transition at that point up to 3.0 eV higher has a mean Kane energy of 1 eV. But absorption is strong just above that gap, so the transition across the least direct gap doesn't describe the edge.", "The polarisations' onsets lie close together: their spread, from where one reaches 1 per μm to where all do, is 0.02 eV.", "Up to 9 eV, the mean ε₂, smoothed by 0.1 eV, has peaks of 2.8 at 2.5 eV, 3.7 at 2.8 eV, 3.0 at 3.3 eV and 4.7 at 6.7 eV.", "The mean index doesn't rise from 656 nm to 486, where it is 2.39 and 2.20, so it has no Abbe number.", "Sunlight (AM1.5G) offers 8.9 mA/cm² above the band gap of 2.31 eV, of which a film 500 nm thick on a mirror, with no reflection at its front, absorbs 8.5. With only the radiative loss of a perfect absorber with that gap, a film's efficiency would be 15.7%.", "The remaining notes are on the crystal's structure and ground state.", "The crystal's relaxation moved far from the starting structure.", "The crystal's strongest bonds, judged by their lengths, formed chains before its relaxation, and now form a three-dimensional network.", "The magnetic order is undecided, since the lowest states are too close to rank with confidence.", "The gap depends on the order: in r²SCAN+rVV10 and on the same k-points, another state, with a net moment of 1.0 μB per formula unit, has a gap that is 0.07 eV narrower."]}, "run_times": {"this_property": ["HSE06 single point with band energies (16 atoms, 18 k-points, bands at 8 k-points, spin-polarised): 22 min on 16 vCPUs (AMD EPYC).", "HSE06 single point with band energies (16 atoms, 18 k-points, bands at 8 k-points, spin-polarised): 6.0 min on 32 vCPUs (AMD EPYC).", "PBEsol+U single point, 2 runs (16 atoms, 9 k-points, spin-polarised): 12 to 27 s each on 4 vCPUs.", "PBEsol+U single point (16 atoms, 9 k-points, spin-polarised): 6 s on one H100 GPU.", "PBEsol+U search for the lowest filling of the orbitals (16 atoms, 9 k-points, spin-polarised, light settings): 4.6 min on 4 vCPUs (AMD EPYC 9R45).", "r²SCAN+rVV10 single point with independent-particle optics, 2 runs (16 atoms, 96 k-points, spin-polarised): 85 s (1 k-point for the optics, 50 empty bands) and 21 min (112 empty bands, k·p interpolation between the k-points) on 16 vCPUs (Intel Xeon).", "Together these used 15 vCPU-hours and 6 s of an H100."]}}